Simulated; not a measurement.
{"formula": "K3SbS3", "space_group": "P2_13", "property": "electric field gradients and quadrupole couplings", "method": {"name": "r²SCAN+rVV10", "program": "dft", "known_error": "In our tests on 74 crystals, 83 quadrupole couplings of various elements lay typically 10% from the measured ones, and within 25% four times in five, though small ones can be far off."}, "notes": ["The gradients are for atoms at rest. Vzz is the tensor's principal value of largest size. A coupling is the size of eQVzz/h, for the isotope's tabulated quadrupole moment Q (Stone, IAEA, INDC(NDS)-0833, 2021). A site's number counts its element's sites in the structure's order.", "Spin–orbit coupling is left out, which can move the gradients at and beside Sb. In our tests it moved some heavy elements' by next to nothing, and Bi's in Bi₂Se₃ by over half.", "The remaining notes are on the crystal's structure and ground state.", "The gap in r²SCAN+rVV10 is typically 20 to 30% too narrow, by our tests."], "structure": {"cell": {"a": 9.386}, "sites": [["K", "4a", 0.0611, 0.0611, 0.0611], ["K", "4a", 0.5669, 0.5669, 0.5669], ["K", "4a", 0.8226, 0.8226, 0.8226], ["Sb", "4a", 0.2805, 0.2805, 0.2805], ["S", "12b", 0.0321, 0.2537, 0.3511]], "relaxed_in": "r²SCAN+rVV10", "starting_structure": "a calculated one from the Materials Project"}, "values": {"sites": {"K1": {"Vzz_1e21_V_per_m2": -0.74, "asymmetry": 0.0, "isotope": "39K", "quadrupole_coupling_size_MHz": 1.08, "highest_NQR_line_MHz": 0.541}, "K2": {"Vzz_1e21_V_per_m2": 0.24, "asymmetry": 0.0, "isotope": "39K", "quadrupole_coupling_size_MHz": 0.35, "highest_NQR_line_MHz": 0.175}, "K3": {"Vzz_1e21_V_per_m2": -0.6, "asymmetry": 0.0, "isotope": "39K", "quadrupole_coupling_size_MHz": 0.875, "highest_NQR_line_MHz": 0.438}, "Sb": {"Vzz_1e21_V_per_m2": -26.5, "asymmetry": 0.0, "Vzz_axis": "along ⟨111⟩", "isotope": "121Sb", "quadrupole_coupling_size_MHz": 348, "highest_NQR_line_MHz": 104}, "S": {"Vzz_1e21_V_per_m2": 14.3, "asymmetry": 0.11, "isotope": "33S", "quadrupole_coupling_size_MHz": 24.1, "highest_NQR_line_MHz": 12.1}}}, "ground_state": {"method": "r²SCAN+rVV10", "program": "dft", "energy_above_hull_meV_per_atom": 0, "magnetic_order": "none"}, "notes_on_the_results": {"notes": ["Among the atoms of Sb, Vzz lies along 4 different directions.", "By Löwdin's projections, Sb's p orbital along the axis of Vzz holds 1.12 electrons, and the two across it 0.77 each on average. These counts move charge from anions to cations, so they compare only between sites with like neighbours, and to about 0.03 electron. In our tests such counts followed large changes of a gradient, but not always those of about 10%."]}, "run_times": {"this_property": ["r²SCAN+rVV10 single point with electric field gradients (28 atoms, 54 k-points): 16 s on 16 vCPUs (AMD EPYC).", "r²SCAN+rVV10 single point (28 atoms, 54 k-points): 18 s on 16 vCPUs (AMD EPYC).", "Together these used 9.1 vCPU-minutes."]}}